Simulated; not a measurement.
{"formula": "HfVAl2", "space_group": "P4/mmm", "property": "magnetic ordering temperature, exchange couplings and magnons", "method": {"name": "r²SCAN linear response, with a classical Monte Carlo", "program": "The DFT code and UppASD 6.0.2"}, "notes": ["The spins are turned slightly, with all the electrons free to relax, and the energy is mapped on E = −Σ J e·e over pairs of unit vectors, so a positive J favours parallel spins.", "The Curie–Weiss temperature is much rougher than an ordering temperature, and can have the wrong sign where couplings compete.", "A coupling's neighbours are the number of such pairs that an atom of its first site has, on average.", "The values leave out spin–orbit coupling.", "The remaining notes are on the crystal's structure and ground state.", "r²SCAN can give a metal moments that are too large, or that the real one lacks, and can choose the wrong order."], "caution": "Some of these results are doubtful; see the notes after them.", "values": {"neel_temperature_K": 647, "mean_field_temperature_K": 749, "curie_weiss_temperature_K": -169, "model_keeps_the_order": true, "magnon_bandwidth_meV": 360, "fastest_magnon_speed_km_per_s": 140, "slowest_magnon_speed_km_per_s": 110, "mean_spins_with_what_they_induce_μB": {"V": 1.38}, "chief_couplings": [{"pair": "V–V", "distance_Å": 4.03, "neighbours": 4, "spins": "parallel", "J_meV": 0.21}, {"pair": "V–V", "distance_Å": 4.1, "neighbours": 2, "spins": "opposed", "J_meV": -28.7}, {"pair": "V–V", "distance_Å": 5.7, "neighbours": 4, "spins": "parallel", "J_meV": 12.4}, {"pair": "V–V", "distance_Å": 5.75, "neighbours": 8, "spins": "opposed", "J_meV": -7.9}, {"pair": "V–V", "distance_Å": 9.01, "neighbours": 8, "spins": "parallel", "J_meV": 1.6}, {"pair": "V–V", "distance_Å": 9.99, "neighbours": 8, "spins": "parallel", "J_meV": 1.1}, {"pair": "V–V", "distance_Å": 11.39, "neighbours": 4, "spins": "parallel", "J_meV": -2.2}, {"pair": "V–V", "distance_Å": 17.09, "neighbours": 4, "spins": "parallel", "J_meV": -1.7}]}, "structure": {"cell": {"a": 4.028, "c": 4.104}, "sites": [["Hf", "1a", 0, 0, 0], ["V", "1c", 0.5, 0.5, 0], ["Al", "2e", 0, 0.5, 0.5]], "relaxed_in": "r²SCAN", "starting_structure": "a calculated one from the Alexandria database"}, "ground_state": {"method": "r²SCAN", "program": "dft", "energy_above_hull_meV_per_atom": 114, "magnetic_order": "antiferromagnetic"}, "notes_on_the_results": {"notes": ["In this calculation it is a metal. The moment on Hf (0.26 μB) counts as induced, and not as a spin. Induced moments are by Hirshfeld's partitioning.", "All of one atom's couplings add up to: V +194 meV. In such a sum each counts as positive where it favours this order. The model fades them out between 12 and 24 Å, and each sum is of the faded ones, though the chief couplings are given whole. In the model, parallel spins lie 119 meV per spin above this order, with the structure held.", "In the model this order is stable against every small turn, so no spiral, canting or other order lies lower.", "The magnons are from linear spin-wave theory without anisotropy. The higher magnons would be broadened by the electrons' spin flips.", "The response is on a k-mesh of 864 points, with a smearing of 0.1 eV.", "A metal's distant couplings converge slowly. In our test on 142 metals of up to 16 atoms, by the force theorem, a k-mesh 1.5 times as fine, with the couplings faded out by 36 Å, changed the mean-field temperature by a median 1%. It changed those stiffnesses and magnon speeds that we would give as values by a median 3%, and one in ten by over 14%, and it reversed the order's stability against small turns in 9 of the metals."]}, "run_times": {"this_property": ["r²SCAN single point (8 atoms, 128 k-points, spin-polarised, light settings): 8 s on 4 vCPUs (Intel Xeon).", "r²SCAN single point with exchange couplings (8 atoms, 864 k-points, spin-polarised): 17 min on 4 vCPUs (Intel Xeon).", "UppASD, classical Heisenberg Monte Carlo temperature scan with the model's ground state and spin waves (2 spins and 878 couplings per cell, supercells of some thousands of spins): 8.5 min on 2 vCPUs (AMD EPYC).", "Together these used 84 vCPU-minutes."]}}